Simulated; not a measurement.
{"formula": "Ag2CrO5", "space_group": "C2/c", "property": "band gap", "method": {"name": "HSE06, without phonons or spin–orbit coupling", "program": "dft", "known_error": "We have no test on such magnets, and in our tests on 44 magnetic insulators of 3d metals HSE06 missed the measured gap by 0.7 eV on average."}, "notes": ["HSE06's band edges were sought on its k-mesh, at points where the ground state's bands lie at or near their edges, and where its own levels pointed to a narrower gap. So a place that symmetry doesn't fix is usually taken from those bands, and is only rough.", "Coordinates of k are in the reciprocal axes of the conventional cell.", "The remaining notes are on the crystal's structure and ground state.", "r²SCAN can choose the wrong magnetic order, or give one to a crystal that really has none."], "structure": {"cell": {"a": 13.859, "b": 7.403, "c": 10.122, "beta": 120.09}, "sites": [["Ag", "8f", 0.0359, 0.2225, 0.4854], ["Ag", "8f", 0.1374, 0.0742, 0.8319], ["Cr", "8f", 0.17, 0.4455, 0.3025], ["O", "8f", 0.009, 0.0521, 0.8808], ["O", "8f", 0.0713, 0.4529, 0.6514], ["O", "8f", 0.1181, 0.274, 0.35], ["O", "8f", 0.226, 0.411, 0.9456], ["O", "8f", 0.2328, 0.1357, 0.7307]], "relaxed_in": "r²SCAN", "starting_structure": "a calculated one from the Alexandria database"}, "values": {"band_gap_eV": 0.8, "gap_type": "indirect", "valence_top_at": "zone-boundary point k = (0.5, 0.5, −0.5)", "conduction_bottom_at": "zone-boundary point k = (0, 0, 0.5)", "least_direct_gap_eV": 0.85, "least_direct_gap_at": "near k = (0.24, 0.24, −0.43)", "sizes_of_the_largest_moments_within_atomic_spheres_μB": {"O": 0.45, "Ag": 0.36}}, "ground_state": {"method": "r²SCAN", "program": "dft", "energy_above_hull_meV_per_atom": 82, "band_gap_eV": 0.13, "magnetic_order": "antiferromagnetic"}, "run_times": {"this_property": ["HSE06 single point with band energies, 4 runs (32 atoms, 18 k-points, spin-polarised): from 74 s (bands at 7 k-points) to 2.4 min (bands at 15 k-points) on 16 vCPUs (AMD EPYC), summing to 7.3 min.", "PBEsol+U single point, 2 runs (32 atoms, 9 k-points, spin-polarised): 34 to 37 s each on 4 vCPUs (Intel Xeon).", "PBEsol+U search for the lowest filling of the orbitals (32 atoms, 9 k-points, spin-polarised, light settings): 6.5 min on 4 vCPUs (Intel Xeon).", "Together these used 2.5 vCPU-hours."]}}